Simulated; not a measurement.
{"subject": "A step of wet etching: the Si–H bond of SiH–H on an edge of a ten-atom cage cut from silicon and capped with H, as on a (100) face, attacked in water by HF₂⁻, with 3 further water molecules", "context": "The cluster is a free molecule that stands for one site of silicon, with no lattice to hold it. The etchant is met in buffered and dilute HF. Clusters and etchants are crossed systematically, so this needn't be a workable etch, and one step's rate isn't a film's etch rate.", "cluster_smiles": "[SiH2]1[SiH]2[SiH2][SiH]3[SiH2][SiH]1[SiH2][SiH]([SiH2]2)[SiH:1]3[H:2]", "etchant_smiles": "[F-:3].F", "numbered_atoms": "1 is the centre, 2 leaves it, and 3 or an atom like it attacks. Protons on N, O, S and halogens are free to move, so the names are of the starting forms.", "total_charge": -1, "method": {"search": "A learned potential (OrbMol-v2), with a correction for the solvent that we fitted to DFT, searched at random for the complexes, intermediates and saddles, with protons passing directly or by way of the other molecules. It kept only paths on which the named etchant breaks the named bond, though a water may bind the centre too, and which leave the cluster's other bonds whole. So an attack by another of the molecules, on another bond or on a capping group may be faster. Most of that search ran on a quicker network that we taught to copy the potential, which then refined the lowest. All structures are closed shells, so no path by way of radicals, or of the solid's own electrons and holes, was searched.", "structures_and_vibrations": "B3LYP-D4 in PySCF, in a C-PCM continuum of water with SMD's radii (but at least 2 Å for metals), then converged the lowest candidates, followed each saddle downhill to both its ends by relaxations in short steps, and gave the vibrations, by differences of its forces. Its basis is def2-SVP on H to F, and def2-TZVP on heavier atoms without the main groups' f functions, with diffuse functions on N, chalcogens and halogens. Every structure, vibration and energy here is from DFT or beyond. ", "energies": "Final energies are single points by PySCF, in the def2-TZVPD basis with density fitting, in SMD's continuum of water at 25 °C, with SMD18's radii for Br and I and at least 2 Å for each metal. Elements past Kr have def2's scalar-relativistic core potentials, and there is no other relativity, no spin–orbit coupling and no counterpoise correction. The second continuum is C-PCM, with 1.2 times the van der Waals radii (1.32 Å for H, and at least 2.4 Å for metals) and no surface tensions. The values in a vacuum are on the same structures. There most ions with two or more negative charges don't bind their last electrons, which only the basis holds in. CCSD(T) is a composite estimate of its basis limit in a vacuum, with ωB97M-V's solvation energy added: Hartree–Fock in quadruple zeta, MP2's correlation extrapolated from triple and quadruple zeta (both by PySCF), and Psi4's DLPNO-CCSD(T) less its local MP2 in triple zeta, with its normal cut-offs, but for a tight one on pairs and looser ones on triples. The bases are jun-cc-pV(n+d)Z for H, B to F and Al to Cl, cc-pwCVnZ for the d block, and aug-cc-pwCVnZ less its highest diffuse shell for the heavier p block, with core potentials from Cu on. The d block's outer cores and the heavier p block's d shells are correlated, and other cores are frozen. On 14 small reactions of ours, the local approximation was 0.014 eV (0.6% of their mean size) from canonical CCSD(T) on average, and at most 0.04 eV (3%), and bound every complex a little too weakly.", "charges_and_bond_orders": "Charges, Wiberg's bond orders (both in intrinsic atomic orbitals) and frontier levels are ωB97M-V's in SMD. Atoms are numbered by their lines in that point's own structure, and angles are in degrees.", "free_energies": "A free energy adds to each method's energy the zero-point and thermal terms of a rigid rotor and harmonic oscillator, with Grimme's free-rotor entropy for soft modes, at 1 mol/L. Each state is the lowest arrangement that was found for it, with no symmetry number or entropy of conformers, so values are for one bond. Changes of conformer and of hydrogen bonds, the moves of protons away from an intermediate's centre or within the reactants' and products' complexes, and a metal's uptake of water are all taken to be fast.", "barriers_and_rates": "The barrier is the largest rise in free energy along the path, from the separate reactants, their complex, or any intermediate that is reached before that rise's top. B3LYP-D4, with estimated thermal terms, judges which minima off the path are so reached. But where such a minimum seemed deep enough to raise the barrier, and its way in lay within about 30 kJ/mol of that top, ωB97M-V at 25 °C settles it for all methods. Every method's barrier is along the path that is lowest by ωB97M-V, which needn't be its own lowest. Rates are Eyring's, with no tunnelling or recrossing. The continuum is that of pure water at 25 °C at every temperature, which is a rough stand-in for a hot or concentrated bath, and its own entropy is counted in the energy. Bringing molecules together costs a gas's entropy here, so a barrier from the separate reactants probably grows too fast with temperature, by roughly 15 kJ/mol in 100 K, and these rates give no reliable activation energy."}, "known_errors": "These calculations missed their check against measurements, in every method. On 31 measured rates of molecules in water, ωB97M-V's barriers are 13 kJ/mol (17%) off on average, which is over a hundredfold in rate. It orders 49 of 53 clearly different pairs of molecules' rates rightly, but its differences are about as far off as the measured ones are large. Against 19 etch rates of Si, Ge and their compounds, each taken as one site's barrier, it's 27 kJ/mol (30%) off, and orders only 16 of 21 clear pairs rightly, so it doesn't predict selectivities. Its 22 activation energies are 30 kJ/mol (51%) too low on average. No molecule tested an oxidation, fluoride's attack on Si, or any bond of Si or Ge but Si–O, and nothing tested HfO₂, ZrO₂, a low-k film or any III–V compound but AlN. For Si–Si and Si–H bonds, ωB97M-V's barriers are 4 kJ/mol (5%) off on average against five etch rates of silicon, in baths with no oxidant. In our own tests, three new searches in place of the one, with an earlier and less thorough way of following them up, moved 102 barriers by 4 kJ/mol (6%) on average, 13 of them by over 10, and by at most 26. Converging and vibrating the structures again in a triple-zeta basis on every atom moved 21 smaller cases' barriers by 1.2 kJ/mol (1.4%) on average, and by at most 4. The forces leave out the grid's response. Adding it, on a finer grid, moved 34 structures' free energies by 0.3 kJ/mol on average (0.4% of a typical barrier), and by at most 3.", "separate_reactants": {"about": "The zero of every level is the cluster alone at 1 mol/L, and the etchant together with its waters at 1 mol/L, each in the continuum. The etchant's waters are arranged as in a further search, for forms with fewer hydrogen bonds, whose softer vibrations lower the free energy. ", "cluster": {"centre": "Si10", "centre's_charge": 0.24, "centre's_neighbours": [{"atoms": "Si10–H25", "group": "H, which leaves", "length_ang": 1.49, "bond_order": 0.96, "charge": -0.1}, {"atoms": "Si10–Si4", "group": "SiH(Si)(Si)", "length_ang": 2.348, "bond_order": 0.99, "charge": 0.03, "angle_from_the_leaving_atom": 110}, {"atoms": "Si10–Si8", "group": "SiH(Si)(Si)", "length_ang": 2.347, "bond_order": 0.99, "charge": 0.03, "angle_from_the_leaving_atom": 110}, {"atoms": "Si10–H26", "group": "H", "length_ang": 1.49, "bond_order": 0.96, "charge": -0.1, "angle_from_the_leaving_atom": 108}], "highest_filled_eV": -9.508, "lowest_empty_eV": 0.382}, "etchant_with_its_waters": {"molecules": "HF₂⁻ + 3 H₂O", "highest_filled_eV": -11.33, "imaginary_modes_counted_as_real_per_cm": ["52i"]}}, "mechanism": "associative: the centre takes a new group, and the bond breaks afterwards", "lowest_path_found": [{"point": "the reactants' complex", "molecules": "Si₁₀H₁₆ + HF₂⁻ + 3 H₂O", "free_energy_at_25_C_kJ_per_mol": {"ωB97M-V": 39.9, "PBE0-D3(BJ)": 37.4, "r²SCAN-D4": 36.0, "LC-ωPBE-D3(BJ)": 39.6, "ωB97M-V in C-PCM": 41.4}, "energy_without_thermal_terms_by_ωB97M-V_kJ_per_mol": -24.8, "centre": "Si10", "centre's_charge": 0.23, "centre's_neighbours": [{"atoms": "Si10–H11", "group": "H, which leaves", "length_ang": 1.49, "bond_order": 0.96, "charge": -0.1}, {"atoms": "Si10–Si4", "group": "SiH(Si)(Si)", "length_ang": 2.346, "bond_order": 0.99, "charge": 0.03, "angle_from_the_leaving_atom": 110}, {"atoms": "Si10–Si8", "group": "SiH(Si)(Si)", "length_ang": 2.347, "bond_order": 0.99, "charge": 0.04, "angle_from_the_leaving_atom": 110}, {"atoms": "Si10–H31", "group": "H", "length_ang": 1.49, "bond_order": 0.96, "charge": -0.1, "angle_from_the_leaving_atom": 108}]}, {"point": "saddle 1", "what": "Between the two ends of its descents, Si10–F12 forms, H33 moves from O14 to F13 and H34 moves from F12 to O14.", "unstable_mode_per_cm": "162i", "that_mode_mostly_changes": ["Si10–F12", "F12–H34", "F13–H33"], "free_energy_at_25_C_kJ_per_mol": {"ωB97M-V": 79.8, "PBE0-D3(BJ)": 77.6, "r²SCAN-D4": 70.1, "LC-ωPBE-D3(BJ)": 86.4, "ωB97M-V in C-PCM": 77.2}, "energy_without_thermal_terms_by_ωB97M-V_kJ_per_mol": 9.1, "centre": "Si10", "centre's_charge": 0.44, "centre's_neighbours": [{"atoms": "Si10–H11", "group": "H, which leaves", "length_ang": 1.486, "bond_order": 0.93, "charge": -0.14}, {"atoms": "Si10–Si4", "group": "SiH(Si)(Si)", "length_ang": 2.348, "bond_order": 0.97, "charge": 0.03, "angle_from_the_leaving_atom": 118}, {"atoms": "Si10–Si8", "group": "SiH(Si)(Si)", "length_ang": 2.421, "bond_order": 0.86, "charge": -0.05, "angle_from_the_leaving_atom": 94}, {"atoms": "Si10–F12", "group": "F", "length_ang": 2.157, "bond_order": 0.17, "charge": -0.69, "hydrogen_bonds_accepted": 1, "angle_from_the_leaving_atom": 79}, {"atoms": "Si10–H31", "group": "H", "length_ang": 1.486, "bond_order": 0.93, "charge": -0.14, "angle_from_the_leaving_atom": 118}], "other_changing_bonds": [{"atoms": "F12–H34", "length_ang": 1.401, "bond_order": 0.21}, {"atoms": "F13–H33", "length_ang": 1.227, "bond_order": 0.33}, {"atoms": "O14–H33", "length_ang": 1.134, "bond_order": 0.5}, {"atoms": "O14–H34", "length_ang": 1.042, "bond_order": 0.62}]}, {"point": "intermediate 1", "what": "an adduct", "molecules": "Si₁₀H₁₆F⁻ + HF + 3 H₂O", "free_energy_at_25_C_kJ_per_mol": {"ωB97M-V": 63.8, "PBE0-D3(BJ)": 64.0, "r²SCAN-D4": 57.9, "LC-ωPBE-D3(BJ)": 77.7, "ωB97M-V in C-PCM": 60.9}, "energy_without_thermal_terms_by_ωB97M-V_kJ_per_mol": -9.0, "centre": "Si10", "centre's_charge": 0.57, "centre's_neighbours": [{"atoms": "Si10–H11", "group": "H, which leaves", "length_ang": 1.492, "bond_order": 0.9, "charge": -0.17}, {"atoms": "Si10–Si4", "group": "SiH(Si)(Si)", "length_ang": 2.354, "bond_order": 0.95, "charge": -0.0, "angle_from_the_leaving_atom": 120}, {"atoms": "Si10–Si8", "group": "SiH(Si)(Si)", "length_ang": 2.496, "bond_order": 0.77, "charge": -0.1, "angle_from_the_leaving_atom": 89}, {"atoms": "Si10–F12", "group": "F", "length_ang": 1.865, "bond_order": 0.3, "charge": -0.67, "hydrogen_bonds_accepted": 1, "angle_from_the_leaving_atom": 88}, {"atoms": "Si10–H31", "group": "H", "length_ang": 1.492, "bond_order": 0.9, "charge": -0.16, "angle_from_the_leaving_atom": 120}]}, {"point": "saddle 2", "what": "Between the two ends of its descents, Si10–H11 breaks and H32 moves from F13 to H11.", "unstable_mode_per_cm": "373i", "that_mode_mostly_changes": ["F13–H32", "H11–H32", "Si10–H11"], "free_energy_at_25_C_kJ_per_mol": {"ωB97M-V": 92.3, "PBE0-D3(BJ)": 93.3, "r²SCAN-D4": 84.1, "LC-ωPBE-D3(BJ)": 96.5, "ωB97M-V in C-PCM": 103.2}, "energy_without_thermal_terms_by_ωB97M-V_kJ_per_mol": 34.7, "centre": "Si10", "centre's_charge": 0.62, "centre's_neighbours": [{"atoms": "Si10–H11", "group": "H₂, which leaves", "length_ang": 1.904, "bond_order": 0.29, "charge": -0.27}, {"atoms": "Si10–Si4", "group": "SiH(Si)(Si)", "length_ang": 2.347, "bond_order": 0.96, "charge": 0.03, "angle_from_the_leaving_atom": 83}, {"atoms": "Si10–Si8", "group": "SiH(Si)(Si)", "length_ang": 2.348, "bond_order": 0.96, "charge": 0.03, "angle_from_the_leaving_atom": 82}, {"atoms": "Si10–F12", "group": "F", "length_ang": 1.752, "bond_order": 0.42, "charge": -0.6, "hydrogen_bonds_accepted": 2, "angle_from_the_leaving_atom": 179}, {"atoms": "Si10–H31", "group": "H", "length_ang": 1.48, "bond_order": 0.92, "charge": -0.13, "angle_from_the_leaving_atom": 84}], "other_changing_bonds": [{"atoms": "H11–H32", "length_ang": 0.972, "bond_order": 0.47}, {"atoms": "F13–H32", "length_ang": 1.205, "bond_order": 0.35}]}, {"point": "the products' complex", "molecules": "Si₁₀H₁₅F₂⁻ + H₂ + 3 H₂O", "free_energy_at_25_C_kJ_per_mol": {"ωB97M-V": -39.4, "PBE0-D3(BJ)": -14.6, "r²SCAN-D4": -32.9, "LC-ωPBE-D3(BJ)": -22.4, "ωB97M-V in C-PCM": -40.3}, "energy_without_thermal_terms_by_ωB97M-V_kJ_per_mol": -91.2, "centre": "Si10", "centre's_charge": 0.84, "centre's_neighbours": [{"atoms": "Si10–H11", "group": "H₂, which leaves", "length_ang": 5.03, "bond_order": 0, "charge": -0.01}, {"atoms": "Si10–Si4", "group": "SiH(Si)(Si)", "length_ang": 2.356, "bond_order": 0.94, "charge": 0.0}, {"atoms": "Si10–Si8", "group": "SiH(Si)(Si)", "length_ang": 2.356, "bond_order": 0.93, "charge": 0.0}, {"atoms": "Si10–F12", "group": "F", "length_ang": 1.759, "bond_order": 0.43, "charge": -0.67, "hydrogen_bonds_accepted": 0}, {"atoms": "Si10–F13", "group": "F", "length_ang": 1.894, "bond_order": 0.33, "charge": -0.62, "hydrogen_bonds_accepted": 2}, {"atoms": "Si10–H31", "group": "H", "length_ang": 1.486, "bond_order": 0.91, "charge": -0.16}], "imaginary_modes_counted_as_real_per_cm": ["52i"]}], "barrier": {"at_25_C_kJ_per_mol": {"ωB97M-V": 92.3, "PBE0-D3(BJ)": 93.3, "r²SCAN-D4": 84.1, "LC-ωPBE-D3(BJ)": 96.5, "ωB97M-V in C-PCM": 103.2}, "range_over_the_methods_kJ_per_mol": 19.1, "that_range_as_percent_of_ωB97M-V's_barrier": 21, "by_ωB97M-V_it_runs": "from the separate reactants to saddle 2", "its_parts_by_ωB97M-V_kJ_per_mol": {"energy_in_a_vacuum": -1.6, "the_continuum": 36.2, "zero_point_energy": 0.4, "thermal_enthalpy": 1.2, "minus_T_times_entropy": 56.0}, "the_same_rise_by_the_structures'_B3LYP-D4_kJ_per_mol": 110.7}, "rates": [{"celsius": 25, "barrier_by_ωB97M-V_kJ_per_mol": 92.3, "log10_of_the_rate_per_second_with_1_mol_per_L_of_etchant": {"ωB97M-V": -3.4, "PBE0-D3(BJ)": -3.6, "r²SCAN-D4": -1.9, "LC-ωPBE-D3(BJ)": -4.1, "ωB97M-V in C-PCM": -5.3}, "log10_of_the_dilute_rate_constant_from_the_separate_reactants_by_ωB97M-V_L_per_mol_s": -3.4}, {"celsius": 80, "barrier_by_ωB97M-V_kJ_per_mol": 102.5, "log10_of_the_rate_per_second_with_1_mol_per_L_of_etchant": {"ωB97M-V": -2.3, "PBE0-D3(BJ)": -2.4, "r²SCAN-D4": -1.1, "LC-ωPBE-D3(BJ)": -2.9, "ωB97M-V in C-PCM": -3.9}}], "net_reaction": {"about": "That bond's reaction with the neutral reagent, between separate molecules in the continuum with no explicit water, each at 1 mol/L but for water, which is pure. Against eight measured equilibria, ωB97M-V's net reactions are 28 kJ/mol (109%) too favourable for the four in which HF replaces a borate's OH, and 6 (47%) off on average for the rest. Against the NBS tables (Wagman et al., J. Phys. Chem. Ref. Data 11, Suppl. 2, 1982), ωB97M-V in SMD hydrates a lone HF 14 kJ/mol (43%) too weakly, and a water 4 kJ/mol (16%) too strongly, which by itself makes the side with HF too high.", "smiles": "F + [SiH2]1[SiH]2[SiH2][SiH]3[SiH2][SiH]1[SiH2][SiH]([SiH2]2)[SiH2]3 >> F[SiH]1[SiH]2[SiH2][SiH]3[SiH2][SiH]([SiH2]2)[SiH2][SiH]1[SiH2]3 + [H][H]", "free_energy_at_25_C_kJ_per_mol": {"ωB97M-V": -75.1, "PBE0-D3(BJ)": -65.8, "r²SCAN-D4": -80.7, "LC-ωPBE-D3(BJ)": -69.3, "CCSD(T)": -71.6, "ωB97M-V in C-PCM": -79.5}, "energy_without_thermal_terms_by_ωB97M-V_kJ_per_mol": -72.4}, "other_saddles_or_held_points": {"about": "These are the structures' own B3LYP-D4 energies, with no thermal terms, above the reactants' complex. None is on the paths above.", "list": [{"between": ["the reactants' complex", "the products' complex"], "is_a_saddle": true, "energy_kJ_per_mol": 90.0, "changing_bonds_ang": ["Si–H 2.14", "H–H 0.90", "F–H 1.39"]}]}, "starts_in_the_search": 31496, "series": ["Si–H on cages cut from silicon, in which what changes is the site", "SiH–H on an edge of a ten-atom cage cut from silicon and capped with H, as on a (100) face with each etchant"], "structures_ang": {"the separate cluster": ["Si 2.608 -0.470 -0.555", "Si 1.339 -1.629 1.045", "Si -0.480 -2.666 -0.016", "Si -1.821 -1.046 -1.058", "Si -0.543 0.114 -2.649", "Si 1.279 1.159 -1.601", "Si 0.479 2.664 0.014", "Si -0.793 1.516 1.619", "Si 0.545 -0.113 2.651", "Si -2.605 0.468 0.556", "H 3.126 -1.426 -1.574", "H 3.776 0.179 0.103", "H 2.189 -2.660 1.708", "H -1.287 -3.418 0.986", "H 0.016 -3.638 -1.030", "H -2.979 -1.706 -1.727", "H -0.052 -0.833 -3.688", "H -1.392 1.138 -3.322", "H 2.089 1.896 -2.615", "H -0.364 3.701 -0.643", "H 1.624 3.352 0.674", "H -1.299 2.478 2.642", "H -0.253 -0.840 3.678", "H 1.694 0.539 3.339", "H -3.433 -0.253 1.562", "H -3.466 1.494 -0.097"], "the reactants' complex": ["Si -0.459 -3.209 -2.570", "Si 1.240 -1.660 -3.045", "Si 0.453 0.506 -2.603", "Si -0.178 0.694 -0.351", "Si -1.865 -0.865 0.126", "Si -1.086 -3.036 -0.315", "Si 0.782 -3.478 1.037", "Si 2.480 -1.923 0.582", "Si 3.096 -2.096 -1.676", "Si 1.671 0.237 1.018", "H 2.746 1.240 0.775", "F -0.497 5.037 0.425", "F -2.572 4.375 -0.265", "O 0.381 3.747 2.554", "O -3.577 2.420 1.361", "O -1.518 1.882 3.194", "H 0.023 -4.589 -2.856", "H -1.636 -2.947 -3.444", "H 1.637 -1.773 -4.479", "H -0.713 0.806 -3.481", "H 1.520 1.500 -2.910", "H -0.667 2.074 -0.090", "H -2.253 -0.767 1.560", "H -3.073 -0.588 -0.699", "H -2.162 -4.027 -0.018", "H 1.278 -4.858 0.777", "H 0.396 -3.396 2.473", "H 3.662 -2.202 1.448", "H 3.616 -3.464 -1.951", "H 4.184 -1.125 -1.980", "H 1.272 0.337 2.450", "H -1.554 4.698 0.067", "H 0.089 4.221 1.733", "H 1.271 3.419 2.356", "H -2.849 2.208 1.986", "H -3.208 3.111 0.771", "H -0.782 2.499 2.954", "H -1.148 0.993 3.086"], "saddle 1": ["Si 0.873 -2.837 -2.877", "Si 1.099 -2.821 -0.543", "Si 1.705 -0.673 0.170", "Si 0.138 0.958 -0.470", "Si -0.073 0.849 -2.809", "Si -0.761 -1.279 -3.515", "Si -2.778 -1.812 -2.444", "Si -2.489 -1.615 -0.122", "Si -0.962 -3.296 0.466", "Si -1.968 0.659 0.524", "H -3.158 1.238 -0.152", "F -1.805 2.725 1.122", "F 1.688 4.466 1.819", "O -0.175 3.410 2.809", "O 3.219 2.355 2.252", "O 1.163 1.289 3.718", "H 2.178 -2.507 -3.518", "H 0.484 -4.200 -3.340", "H 2.148 -3.802 -0.132", "H 1.848 -0.699 1.654", "H 3.036 -0.299 -0.390", "H 0.745 2.281 -0.150", "H 1.236 1.183 -3.442", "H -1.056 1.870 -3.275", "H -0.912 -1.294 -5.001", "H -3.206 -3.180 -2.863", "H -3.832 -0.869 -2.920", "H -3.803 -2.020 0.483", "H -0.760 -3.340 1.944", "H -1.429 -4.653 0.056", "H -2.028 0.457 1.995", "H 0.885 0.453 3.314", "H 0.696 3.940 2.314", "H -0.866 3.117 2.085", "H 2.731 3.198 2.057", "H 3.993 2.622 2.769", "H 0.217 2.572 3.190", "H 1.979 1.555 3.222"], "intermediate 1": ["Si -0.343 -2.815 -2.891", "Si 0.535 -2.730 -0.717", "Si 1.501 -0.623 -0.364", "Si -0.047 1.123 -0.643", "Si -0.984 0.929 -2.790", "Si -1.987 -1.160 -3.141", "Si -3.631 -1.423 -1.492", "Si -2.629 -1.088 0.606", "Si -1.207 -2.943 0.837", "Si -1.664 1.168 1.066", "H -1.303 0.706 2.438", "F -1.091 2.871 1.568", "F 1.916 1.350 3.928", "O 1.259 3.237 2.639", "O 3.285 3.059 0.852", "O 4.177 0.959 2.409", "H 0.742 -2.617 -3.895", "H -0.934 -4.160 -3.144", "H 1.571 -3.794 -0.557", "H 2.070 -0.580 1.014", "H 2.640 -0.417 -1.305", "H 0.768 2.379 -0.685", "H 0.090 1.150 -3.803", "H -1.996 2.006 -2.996", "H -2.552 -1.224 -4.523", "H -4.286 -2.756 -1.658", "H -4.695 -0.405 -1.748", "H -3.740 -1.354 1.588", "H -0.595 -2.983 2.200", "H -1.879 -4.264 0.646", "H -3.007 1.768 0.816", "H 4.103 0.110 1.945", "H 1.931 3.254 1.906", "H 0.370 3.103 2.213", "H 3.675 2.268 1.300", "H 2.954 2.732 0.001", "H 1.584 2.186 3.365", "H 3.401 0.980 3.009"], "saddle 2": ["Si 0.101 -3.442 -0.727", "Si -1.666 -2.031 -1.362", "Si -2.640 -1.119 0.572", "Si -1.021 0.088 1.770", "Si 0.703 -1.375 2.378", "Si 1.730 -2.219 0.444", "Si 2.548 -0.579 -1.024", "Si 0.816 0.885 -1.607", "Si -0.826 -0.338 -2.758", "Si -0.159 1.745 0.347", "H 1.495 1.189 1.108", "F -1.674 2.280 -0.350", "F 3.071 2.104 2.297", "O -4.106 2.729 0.957", "O 4.792 0.050 2.504", "O -2.116 3.589 -2.780", "H -0.424 -4.543 0.130", "H 0.704 -4.064 -1.940", "H -2.687 -2.827 -2.106", "H -3.181 -2.231 1.405", "H -3.786 -0.243 0.198", "H -1.646 0.698 2.981", "H 0.145 -2.538 3.128", "H 1.685 -0.702 3.268", "H 2.843 -3.136 0.831", "H 3.058 -1.280 -2.238", "H 3.694 0.158 -0.424", "H 1.327 1.983 -2.478", "H -1.936 0.550 -3.202", "H -0.243 -0.968 -3.977", "H 0.223 3.076 0.868", "H 2.179 1.630 1.639", "H -3.260 2.572 0.497", "H -4.539 1.862 0.954", "H 4.786 -0.358 1.625", "H 4.164 0.807 2.425", "H -2.191 2.869 -3.424", "H -1.964 3.132 -1.931"], "the products' complex": ["Si -1.175 3.591 -1.130", "Si -1.966 1.527 -0.335", "Si -1.423 -0.102 -1.937", "Si 0.906 -0.242 -2.169", "Si 1.662 1.835 -2.958", "Si 1.158 3.508 -1.388", "Si 2.114 3.071 0.713", "Si 1.354 1.001 1.516", "Si -0.972 1.158 1.760", "Si 1.899 -0.652 -0.073", "H -2.821 -2.056 0.952", "F 3.411 0.131 -0.512", "F 0.333 -1.597 0.423", "O -0.392 -4.015 -0.663", "O -1.101 -5.045 1.883", "O -0.092 -2.671 2.835", "H -1.540 4.678 -0.177", "H -1.817 3.913 -2.437", "H -3.450 1.607 -0.180", "H -2.024 -1.413 -1.573", "H -2.052 0.320 -3.224", "H 1.237 -1.293 -3.181", "H 0.995 2.196 -4.244", "H 3.128 1.813 -3.223", "H 1.637 4.830 -1.892", "H 3.600 3.102 0.610", "H 1.721 4.179 1.633", "H 1.975 0.745 2.853", "H -1.329 2.315 2.633", "H -1.544 -0.056 2.404", "H 2.620 -1.907 0.264", "H -3.316 -2.541 1.266", "H -0.124 -3.125 -0.356", "H -0.650 -4.472 0.166", "H -0.526 -5.760 2.193", "H -0.750 -4.227 2.315", "H 0.077 -2.229 1.970", "H -0.762 -2.116 3.263"]}, "run_times": ["search by a learned potential (OrbMol-v2) plus a model of solvation, 3 runs (38 atoms): 762 to 1,112 s each on 32 vCPUs (AMD EPYC, Intel Xeon).", "convergence of saddles, with the descents to their ends, by B3LYP-D4 in C-PCM water, in PySCF, 8 runs (38 atoms): 982 to 7,003 s each on 16 vCPUs (AMD EPYC, Intel Xeon).", "relaxation of the lowest candidates by B3LYP-D4 in C-PCM water, in PySCF, 6 runs (26 to 38 atoms): 52 to 1,555 s each on 16 vCPUs (AMD EPYC, Intel Xeon).", "vibrations by B3LYP-D4 in C-PCM water, in PySCF, 12 runs (26 to 38 atoms): 543 to 1,965 s each on 32 vCPUs (AMD EPYC, Intel Xeon).", "def2-TZVPD single points in PySCF, in four functionals in SMD water, and in ωB97M-V also in C-PCM and a vacuum, 7 runs (38 atoms): 756 to 1,305 s each on 16 vCPUs (AMD EPYC).", "search by a learned potential (OrbMol-v2) plus a model of solvation, 3 runs (12 to 26 atoms): 37 to 333 s each on 16 vCPUs (AMD EPYC).", "relaxation of the lowest candidates by B3LYP-D4 in C-PCM water, in PySCF, 3 runs (2 to 12 atoms): 12 to 105 s each on 4 vCPUs (AMD EPYC).", "vibrations by B3LYP-D4 in C-PCM water, in PySCF, 3 runs (2 to 12 atoms): 4 to 189 s each on 4 vCPUs (AMD EPYC).", "search by a learned potential (OrbMol-v2) plus a model of solvation, 2 runs (2 atoms): 11 to 13 s each on 4 vCPUs (AMD EPYC).", "def2-TZVPD single points in PySCF, in four functionals in SMD water, and in ωB97M-V also in C-PCM and a vacuum, 4 runs (2 to 26 atoms): 5 to 874 s each on 4 vCPUs (AMD EPYC, Intel Xeon).", "def2-TZVPD single points in PySCF, in four functionals in SMD water, and in ωB97M-V also in C-PCM and a vacuum (26 atoms): 558 s on 8 vCPUs (AMD EPYC)."]}